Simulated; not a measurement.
{"formula": "MgZr3N", "space_group": "Pm-3m", "property": "surface energy and work function", "of": {"face": "(1 1 1)", "termination": "half a plane of N, with MgZr3 at 1.30 Å beneath it as cut"}, "method": {"name": "r²SCAN on a slab", "program": "dft", "known_error": "In our r²SCAN tests, work functions were 0.2 eV too low on average and up to 0.7 (37 faces of 16 crystals), and five elements' mean surface energies within 21% of measurement; compounds' are untested."}, "notes": ["The surface stress is rough: in our test on one face of a metal, it went from 0.8 to 1.9 N/m with the mesh and the thickness.", "The cut leaves half of one plane on each side, and a face that ends in a whole plane can have very different values.", "The cut breaks 17.0 Mg–Zr (3.19 Å), 17.0 Zr–Zr (3.19 Å) and 8.5 Zr–N (2.26 Å) bonds per nm², for the two new faces together.", "The slab is bare and stoichiometric. A learned potential (PET-OMat) chose its cut and starting positions, from which r²SCAN relaxed it. A reconstruction may have been missed, and no other thickness was tried."], "values": {"surface_energy_J_per_m2": 1.9, "work_function_eV": 4.23, "tensile_surface_stress_averaged_over_directions_N_per_m": 0.2, "outer_atoms_move_out_from_slab_middle_A": {"N": -0.53}}, "structure": {"cell": {"a": 4.518}, "sites": [["Mg", "1a", 0, 0, 0], ["Zr", "3c", 0, 0.5, 0.5], ["N", "1b", 0.5, 0.5, 0.5]], "relaxed_in": "r²SCAN", "starting_structure": "a calculated one, made by putting other elements into a structure from the Materials Project or the Crystallography Open Database and relaxing it with the learned potential PET-OMat", "slab": {"atoms": 60, "thickness_A": 15.7, "surface_cell": {"a": 6.39, "b": 11.07, "gamma": 90.0}}}, "ground_state": {"method": "r²SCAN", "program": "dft", "energy_above_hull_meV_per_atom": 34, "magnetic_order": "none"}, "notes_on_the_results": {"notes": ["Another cut of this face gives 1.91 J/m², as the mean of its two sides."]}, "run_times": {"this_property": ["The learned potential PET-OMat, first guess at the structure, which DFT may not use (5 atoms): 11 s on 4 vCPUs (AMD EPYC).", "The learned potential PET-OMat, screening and relaxations of candidate slabs, 3 runs (at most 112 atoms): from 31 s (1 face) to 95 s (7 faces) on 16 vCPUs, summing to 2.8 min.", "r²SCAN relaxation in a fixed cell (15 atoms, 64 k-points, cell with vacuum, 5 steps): 24 s on 4 vCPUs (Intel Xeon 6975P-C).", "r²SCAN single point, 3 runs: from 8 s (5 atoms, 2,160 k-points) to 2.3 min (10 atoms, 1,125 k-points) on 4 vCPUs, summing to 3.3 min.", "r²SCAN single point (10 atoms, 1,134 k-points): 38 s on 16 vCPUs (Intel Xeon).", "r²SCAN relaxation in a fixed cell, 4 runs (cell with vacuum): from 22 s (30 atoms, 36 k-points, 5 steps) to 82 s (60 atoms, 24 k-points, 5 steps) on 16 vCPUs (AMD EPYC), summing to 3.2 min.", "r²SCAN single point, 4 runs (cell with vacuum): from 27 s (30 atoms, 81 k-points) to 70 s (60 atoms, 45 k-points) on 16 vCPUs (AMD EPYC), summing to 3.0 min.", "r²SCAN single point, 2 runs (5 atoms): 26 s (2,025 k-points) and 27 s (2,268 k-points) on 4 vCPUs (AMD EPYC).", "Together these used 2.9 vCPU-hours.", "These runs were for 5 cuts of its faces together."]}}